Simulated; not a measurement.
{"formula": "TaTe4", "space_group": "P4/ncc", "property": "lattice thermal conductivity", "of": {"temperature_K": 600}, "method": {"name": "the phonons' Boltzmann equation with three-phonon, four-phonon and isotope scattering but none by electrons, and wave-like tunnelling between branches, on forces from r²SCAN+rVV10", "program": "The DFT code, phono3py 4.13 and FourPhonon 1.3, with our own scripts for the force constants", "known_error": "In our test on six metals, against the lattice's part in published calculations that have the electrons' scattering, three came within 15% and three were about 2 to 4 times too high, and four carbides and nitrides that we checked for their high values were 4 to 9 times too high."}, "notes": ["The conductivity is a mean over directions, for the perfect lattice as it is at 0 K, whether or not that survives to this temperature.", "The force constants were fitted to the forces in 24 randomly displaced supercells, without the long-range forces of Born charges, which need a gap.", "The strongest bonds set the cubic forces' share, which says little of a loosely held atom.", "The carriers' medians are weighted by the heat that each mode carries, and that of the free path needn't be the product of the other two. These medians follow whichever modes still carry the heat, so more scattering can raise them.", "The carriers' speed along a direction is only its part that way, and the figures that name no direction are of the mean.", "Branches are counted from the lowest at each wavevector.", "The phonons' mesh has 75 wavevectors, and a listed mode's share of the heat is that of all its equivalent wavevectors together. The modes nearest Γ also stand for the longer waves that the mesh misses, so their shares, and those of the lowest frequencies, depend on the mesh.", "Tunnelling between branches is in the conductivity, and is left out of the shares of the heat and of the medians.", "An element's sites are numbered in the order in which the structure lists them.", "The heat capacity and the diffusivity too are the vibrations' alone.", "The supercells' electrons are smeared by 0.2 eV, which weakens any anomaly that comes from the Fermi surface.", "Wavevectors q are in the reciprocal axes of the conventional cell.", "The values leave out spin–orbit coupling."], "structure": {"origin_choice": 2, "cell": {"a": 9.272, "c": 20.661}, "sites": [["Ta", "4c", 0.25, 0.25, 0.0684], ["Ta", "4c", 0.25, 0.25, 0.2642], ["Ta", "4c", 0.25, 0.25, 0.4152], ["Te", "16g", 0.0062, 0.1652, 0.3354], ["Te", "16g", 0.0112, 0.1572, 0.9967], ["Te", "16g", 0.0355, 0.1533, 0.6662]], "relaxed_in": "r²SCAN+rVV10", "starting_structure": "a calculated one from the Materials Project"}, "values": {"conductivity_W_per_m_K": 1.9, "conductivity_by_axis_W_per_m_K": {"a": 1.3, "b": 1.3, "c": 3.0}, "isotopically_pure_conductivity_W_per_m_K": 1.9, "conductivity_in_100_nm_grains_W_per_m_K": 1.3, "conductivity_by_axis_within_one_100_nm_grain_W_per_m_K": {"a": 0.97, "b": 0.97, "c": 2.0}, "frequency_below_which_heat_is_carried_in_100_nm_grains_cm-1": {"50%": 34, "90%": 71}, "percent_of_heat_by_the_lowest_three_branches_in_100_nm_grains": 38, "lattice_thermal_diffusivity_mm2_per_s": 1.4, "isochoric_heat_capacity_MJ_per_m3_K": 1.39, "heat_carriers": {"median_free_path_nm": 36, "median_speed_km_per_s": 2.0, "median_lifetime_ps": 18, "percent_of_heat_capacity_that_carries_half_the_heat": 0.82}, "heat_carriers_along_the_best_direction": {"median_speed_km_per_s": 2.1, "median_lifetime_ps": 20, "percent_of_heat_capacity_that_carries_half_the_heat": 0.48}, "heat_carriers_along_the_worst_direction": {"median_speed_km_per_s": 1.3, "median_lifetime_ps": 15, "percent_of_heat_capacity_that_carries_half_the_heat": 0.39}, "frequency_below_which_heat_is_carried_cm-1": {"50%": 27, "90%": 57}, "percent_of_heat_by_frequency_cm-1": {"0 to 10": 5, "10 to 20": 20, "20 to 30": 28, "30 to 40": 19, "40 to 50": 15, "50 to 60": 3, "60 to 70": 2, "70 to 80": 3, "over 80": 4}, "percent_of_heat_by_branch": {"1": 17, "2": 19, "3": 9, "4": 8, "5": 11, "6": 7, "7 to 180": 29}, "modes_that_carry_the_most_heat": [{"branch": 5, "at": "q = (0, 0, 1/3)", "equivalent_wavevectors": 2, "frequency_cm-1": 20, "speed_km_per_s": 3.6, "lifetime_ps": 89, "percent_of_heat": 6.4}, {"branch": 2, "at": "q = (1/5, 0, 1/3)", "equivalent_wavevectors": 8, "frequency_cm-1": 20, "speed_km_per_s": 2.3, "lifetime_ps": 45, "percent_of_heat": 5.7}, {"branch": 2, "at": "q = (1/5, 1/5, 1/3)", "equivalent_wavevectors": 8, "frequency_cm-1": 23, "speed_km_per_s": 2.7, "lifetime_ps": 35, "percent_of_heat": 5.4}, {"branch": 1, "at": "q = (2/5, 1/5, 1/3)", "equivalent_wavevectors": 16, "frequency_cm-1": 27, "speed_km_per_s": 2.4, "lifetime_ps": 21, "percent_of_heat": 4.2}, {"branch": 4, "at": "q = (1/5, 0, 1/3)", "equivalent_wavevectors": 8, "frequency_cm-1": 26, "speed_km_per_s": 2.7, "lifetime_ps": 24, "percent_of_heat": 4.2}, {"branch": 3, "at": "q = (1/5, 0, 0)", "equivalent_wavevectors": 4, "frequency_cm-1": 23, "speed_km_per_s": 3.0, "lifetime_ps": 30, "percent_of_heat": 4.0}, {"branch": 1, "at": "q = (1/5, 0, 1/3)", "equivalent_wavevectors": 8, "frequency_cm-1": 17, "speed_km_per_s": 1.9, "lifetime_ps": 29, "percent_of_heat": 2.5}, {"branch": 1, "at": "q = (1/5, 0, 0)", "equivalent_wavevectors": 4, "frequency_cm-1": 10, "speed_km_per_s": 1.3, "lifetime_ps": 88, "percent_of_heat": 2.4}], "heat_capacity_weighted_anharmonic_linewidth_percent_of_frequency": 2.0, "cubic_forces_at_classical_thermal_displacements_percent_of_harmonic": 22, "four_phonon_percent_of_heat_carrying_phonons_scattering": 5, "tunnelling_percent_of_conductivity": 12}, "ground_state": {"method": "r²SCAN+rVV10", "program": "dft", "energy_above_hull_meV_per_atom": 0, "magnetic_order": "none"}, "notes_on_the_results": {"notes": ["In r²SCAN+rVV10 the crystal has no gap, or one of under 0.1 eV. Heat that electrons carry, which is most of a good metal's, is left out, and so is their scattering of phonons. In our test, InAs, InSb and black phosphorus, whose calculated gaps are under 0.1 eV, came within 13% of their measured conductivities. Cu, TiC and θ-TaN came within 15% of the lattice's part in published calculations that have that scattering, but W was 4 times as high. Al was about 2 to 3.5 times as high as published even without it. TiN, HfN, TaC and NbC, which were checked for their high values, were 4 to 9 times as high as published lattice parts.", "The conductivity would be 5% higher without four-phonon scattering, and unchanged in the relaxation-time approximation.", "Our own correction for the longest sound waves, which phono3py's mesh samples poorly, gives 13% of the conductivity.", "The grains' walls are taken to scatter every phonon. The conductivity in grains includes 0.22 W/(m K) of tunnelling, which was calculated again with the walls' scattering added to the modes' widths. The values by axis within one grain include tunnelling.", "Tunnelling isn't calculated again for the mean values without four-phonon scattering and with one isotope of each element, but is held at 0.22 W/(m K).", "By the fitted force constants, the lowest optical mode at Γ is 23 cm⁻¹, moving the atoms mostly perpendicular to c, with 76% of its kinetic energy on Te (45% on Te2 and 16% on Te1) and 24% on Ta (13% on Ta1 and 11% on Ta3); and the lowest mode of the waves that double the cell, at Z, is 11 cm⁻¹, moving the atoms mostly perpendicular to c, with 75% of its kinetic energy on Te (26% on Te2 and 25% on Te1) and 25% on Ta. Under 40 cm⁻¹ the fit can be off by tens of cm⁻¹, and can hide a weak instability. A mode can be low because its atoms are heavy, so these shares needn't show which atom is held most loosely.", "A separate calculation of its harmonic spectrum, by frozen waves, found no imaginary mode at its own wavevectors."]}, "run_times": {"this_property": ["Drawing of randomly displaced supercells: 5 s on 4 vCPUs (AMD EPYC).", "r²SCAN+rVV10 single point, 18 runs: from 2.5 min (300 atoms, 2 k-points) to 6.3 min (240 atoms, 2×2×2 k-mesh) on 16 vCPUs (AMD EPYC), summing to 74 min.", "r²SCAN+rVV10 single point, 10 runs (300 atoms): from 3.0 min (2×2×2 k-mesh) to 11 min (8 k-points) on 32 vCPUs, summing to 49 min.", "phono3py and FourPhonon, phonon Boltzmann transport with three-phonon scattering and randomly sampled four-phonon processes, after a fit of force constants to given forces (60 atoms, 75 three-phonon q-points): 11 min on 16 vCPUs (AMD EPYC).", "Together these used 48 vCPU-hours."]}}